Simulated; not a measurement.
{"formula": "Cu2CdIn2Se5", "space_group": "Cm", "property": "quasiparticle band gap", "method": {"name": "G₀W₀ from HSE06 with the DFT code's correction for the incomplete basis, without phonons or spin–orbit coupling", "program": "The DFT code, with the basis correction from", "known_error": "In our tests on 40 compounds of Cu, G₀W₀ from HSE06 with the basis correction and the self-energy's diagonal alone missed 27 measured band gaps by 0.2 eV on average (by 5% in the median) and by 0.9 at worst, and was too wide in 20 and too narrow in 7. It lay from 0.15 eV above to 0.96 eV above the 13 measured optical gaps, which excitons can lower, and differed from them by 14% in the median. Spin–orbit coupling was included in 1 of those tests."}, "notes": ["Spin–orbit coupling on In can narrow the gap by tenths of an eV or more where its p or d states form a band edge, above all a degenerate one.", "Coordinates of k are in the reciprocal axes of the conventional cell.", "The remaining notes are on the crystal's structure and ground state.", "r²SCAN+rVV10 puts Cu's and Ag's filled d levels too high, so such a compound's gap is typically 0.6 to 1.1 eV too narrow, and can close."], "caution": "Some of these results are doubtful; see the notes after them.", "values": {"band_gap_eV": 0.86, "gap_type": "direct, or nearly so", "valence_top_at": "Γ", "conduction_bottom_at": "Γ", "least_direct_gap_eV": 0.86, "numerical_error_eV": 0.26, "quasiparticle_weight_at_valence_top": 0.72, "quasiparticle_weight_at_conduction_bottom": 0.77, "gap_between_the_same_states_in_HSE06_eV": 0.61, "gap_between_the_same_states_with_bare_exchange_eV": 7.2, "band_gap_with_spin_orbit_eV": null}, "structure": {"cell": {"a": 21.541, "b": 4.139, "c": 5.826, "beta": 105.61}, "sites": [["Cu", "2a", 0, 0, 0], ["Cu", "2a", 0.1914, 0, 0.1984], ["Cd", "2a", 0.4007, 0, 0.417], ["In", "2a", 0.5951, 0, 0.6087], ["In", "2a", 0.7939, 0, 0.8169], ["Se", "2a", 0.0953, 0, 0.3332], ["Se", "2a", 0.288, 0, 0.5324], ["Se", "2a", 0.4988, 0, 0.7927], ["Se", "2a", 0.6948, 0, 0.9895], ["Se", "2a", 0.9031, 0, 0.1385]], "relaxed_in": "r²SCAN+rVV10", "starting_structure": "a calculated one, made by putting other elements into a structure from the Materials Project or the Crystallography Open Database and relaxing it with the learned potential PET-OMat"}, "ground_state": {"method": "r²SCAN+rVV10", "program": "dft", "energy_above_hull_meV_per_atom": 11, "band_gap_eV": 0.0, "magnetic_order": "none"}, "notes_on_the_results": {"notes": ["Other k-points, in another valley or along a flat band, lie so near an edge in energy that whether the gap is direct is too close to tell. Taken at face value, the valence band is about as high at the zone-boundary point k = (1, 0, 0) as at Γ.", "On 48 k-points, with the screening and the empty bands cut off at 100 eV, G₀W₀'s gap is an unconverged 0.46 eV between the final edge states. Extrapolating the mesh, from 25 and 48 points, changes that by +0.07 eV. The DFT code's own correction for the incomplete basis, taken from two further runs on that finer mesh, one without it and one with it and with the program's own choice of bands and screening cutoff, changes it by +0.34 eV. The numerical error is about ±0.26 eV, mostly from the basis. The basis's share of that error isn't measured for this crystal, but is taken as 40% of the correction, and at least 0.25 eV.", "The compact d levels of Cu converge very slowly with the basis in GW, so where they form a band edge, the gap rests on the DFT code's correction for that basis, and may be off by a few tenths of an eV.", "The gap with spin–orbit coupling isn't given. The coupling's effect is taken from r²SCAN's band edges, and without a hybrid the crystal has hardly any gap.", "As is usual, this G₀W₀ takes only the self-energy's diagonal, and linearises the quasiparticle equation. The weights Z are from the runs without the basis correction.", "The DFT code gives the quasiparticle levels and their correction for the basis, and our own scripts extrapolate them in k-points and interpolate them onto a denser mesh of k-points."]}, "run_times": {"this_property": ["G₀W₀@HSE06 quasiparticle energies with their ground state (10 atoms, 25 k-points, 650 bands, 100 eV screening cutoff): 59 s on 16 vCPUs (AMD EPYC).", "G₀W₀@HSE06 quasiparticle energies with their ground state (10 atoms, 48 k-points, 650 bands, 100 eV screening cutoff): 54 s on 60 vCPUs (AMD EPYC).", "r²SCAN+rVV10 single point with band energies (10 atoms, 192 k-points, bands at 21 k-points): 31 s on 4 vCPUs (AMD EPYC).", "G₀W₀@HSE06 quasiparticle energies without the basis correction, with their ground state (10 atoms, 48 k-points, 650 bands, 100 eV screening cutoff): 28 min on 4 vCPUs (Intel Xeon).", "G₀W₀@HSE06 quasiparticle energies with the basis correction, with their ground state (10 atoms, 48 k-points, 416 bands, 100 eV screening cutoff): 19 min on 4 vCPUs (Intel Xeon).", "r²SCAN single point (10 atoms, 40 k-points): 14 s on 4 vCPUs (AMD EPYC).", "r²SCAN single point (10 atoms, 405 k-points): 22 s on 16 vCPUs (AMD EPYC).", "r²SCAN single point with band energies (10 atoms, 192 k-points, bands at 283 k-points): 30 s on 16 vCPUs (AMD EPYC).", "r²SCAN single point with band energies (10 atoms, 192 k-points, bands at 16 k-points): 45 s on 4 vCPUs (AMD EPYC).", "Together these used 4.6 vCPU-hours."]}}